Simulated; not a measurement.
{"material": "amorphous SiO₂/largely crystalline HfO₂ with an oxide layer of 50% Sr and 50% Ti", "family": "dipole layers between amorphous silica and largely crystalline hafnia", "design": {"dopant": "Sr", "codopant": "Ti", "share": 50}, "added_cations_1e14_per_cm2": {"Sr": 3.63, "Ti": 3.63}, "method": "Learned potentials made this structure. NEP89 quenched the two films, and PET-MAD relaxed them, and then, with every mass set to 25 u, melted the middle of the stack at 5000 K, held it at 3200 K for 4.5 ps, cooled it to 1400 K in 9 ps and then to 100 K, and relaxed it. r²SCAN at 500 eV (PAW, Γ point, dipole correction) then relaxed it for up to 12 steps, towards 0.12 eV/Å. Atoms tagged 0 stayed where the potentials put them, and those tagged 2 moved as one body. The undoped stacks' and crystalline oxides' values were calculated beforehand in the DFT code, with the same PAW files. A threshold shift is the vacuum step of a blank, which is the same stack with a layer of HfO₂, less this stack's.", "check_against_measurements": "This method missed its check: for six elements, differences between mean shifts were 0.32 V off, where 0.25 was allowed and predicting no change gives 0.44. That supports a large change's direction, and not its size. The other quantities are unchecked. Measured with Sr alone, in other stacks: the most negative of five caps of unknown dose (Kirsch et al., Applied Physics Letters, 2008), whose shifts were 0.25 to 0.6 V in size (Sivasubramani et al., VLSI Symposium 2007). Measured with Ti alone, in other stacks: about +0.25 V for 1 nm of its oxide (Maeng et al., Applied Physics Letters 96, 082905, 2010).", "limits": "There is no silicon channel, gate metal or fixed charge, and the layer was put at the interface by hand. The potentials have no explicit long-range electrostatics. PET-MAD's energies favour large dipoles more than r²SCAN's do, so it probably exaggerates differences between layers. The slab's free faces can set its gap. The melt's height is fixed by an assumed volume for each oxide, which the added thickness mostly repeats.", "note": "This is one small glass. Its step scatters from glass to glass by 0.6 to 1.2 V, depending on the layer, so only the mean of many is a prediction. A state's shares are as the DFT code divides it among the atoms, and another division would give other shares.", "zero_of_the_shifts": "The blank only adds HfO₂ to HfO₂, which should shift nothing, yet its vacuum step lies 0.26 ± 0.05 V from that of the stack with no layer, for an unknown cause. So the zero of these shifts is unsure by about that much, and those from the blank were mostly more negative than the measured ones.", "threshold_shift_of_all_cells_V": {"mean": -0.597, "standard_error": 0.075, "cells": 128, "mean_from_the_stack_with_no_layer": -0.332}, "r2SCAN": {"vacuum_step_hafnia_less_silica_eV": -2.018, "slab_gap_eV": 2.625, "highest_filled_state_shares": {"O": 0.94, "Si": 0.04, "Hf": 0.0, "Ti": 0.0, "Sr": 0.01}, "lowest_empty_state_shares": {"O": 0.25, "Si": 0.0, "Hf": 0.01, "Ti": 0.72, "Sr": 0.0}, "threshold_shift_V": 0.194, "largest_force_left_eV_per_angstrom": 0.098, "dopants": {"Sr": {"effective_coordination_number": 4.63, "oxygen_bond_angstrom": 2.49, "share_of_its_oxygens_on_Si": 0.5, "share_of_its_oxygens_on_Hf": 0.38}, "Ti": {"effective_coordination_number": 4.43, "oxygen_bond_angstrom": 1.864, "share_of_its_oxygens_on_Si": 0.23, "share_of_its_oxygens_on_Hf": 0.38}}, "Si_O_Si_bridges": 44, "oxygens_on_one_Si": 8, "O_O_bonds": 0}, "structure_from_the_learned_potentials": {"cell_angstrom": [10.5, 10.5, 29.0], "elements": "O Si O O O O O O Si Si O O O Si O O O Si O O Si O O O Si Si O Si Si Si Si O O O O O O Si Si O Si O Si O O O O O Si Si O O O Si O O O Si O O Si O Si O O Si Si O O O O O Hf O O O Hf O O O O O O O O O Hf O Hf O O O O O O O Hf O O O O O Hf O Hf O O O Hf O Hf Hf Hf O O O Hf O Hf Hf O O O Hf Hf O Hf O Hf O O Hf O O O Hf O Hf Hf Hf O Hf O O O O Ti Ti O O Sr Sr Sr O O O Ti Ti O O O Sr O O", "tags": "11000011000111110101000110110001100010001001010111000100100101010110100021211122221122221212212211122111121222221212111121122122212211111212211111111111111111111111", "positions_angstrom": [[0.616, 4.626, 11.762], [0.712, 1.238, 9.34], [7.84, 9.416, 5.776], [8.157, 5.403, 7.566], [1.144, 0.239, 6.023], [3.814, 4.537, 5.764], [8.034, 9.453, 9.845], [6.632, 0.973, 9.871], [5.002, 1.686, 6.298], [2.759, 5.348, 6.726], [5.724, 2.92, 5.553], [4.178, 2.429, 13.214], [5.654, 9.185, 10.689], [3.743, 3.268, 14.581], [5.939, 7.051, 12.27], [3.354, 6.84, 11.568], [7.448, 3.324, 9.074], [9.539, 5.148, 11.687], [1.737, 1.59, 8.145], [1.407, 9.904, 13.054], [8.158, 5.497, 5.938], [0.932, 2.723, 5.825], [3.029, 6.828, 6.145], [9.101, 4.944, 10.091], [8.914, 9.316, 11.202], [9.995, 9.21, 8.829], [10.143, 8.564, 10.374], [1.187, 3.161, 11.411], [6.322, 9.556, 6.342], [4.019, 7.942, 6.76], [8.679, 4.283, 8.616], [5.336, 5.733, 10.081], [9.522, 6.609, 12.31], [1.177, 5.092, 6.625], [6.14, 9.698, 7.96], [0.122, 8.522, 5.78], [0.913, 1.982, 12.525], [4.744, 5.787, 8.622], [5.435, 4.437, 6.007], [9.903, 0.354, 8.878], [4.757, 6.153, 11.578], [5.652, 0.36, 5.682], [0.051, 3.935, 6.403], [4.785, 4.694, 12.324], [9.838, 3.474, 7.798], [5.159, 2.87, 10.464], [8.956, 8.503, 7.816], [1.426, 0.359, 10.523], [0.767, 0.414, 12.027], [6.142, 2.364, 9.256], [4.578, 7.365, 8.197], [5.369, 8.294, 5.928], [9.338, 4.465, 5.449], [6.13, 8.674, 12.187], [8.583, 6.984, 5.538], [2.973, 9.179, 6.67], [0.38, 2.642, 10.089], [1.333, 9.26, 6.627], [5.412, 1.902, 7.844], [2.766, 3.291, 11.16], [9.041, 8.372, 6.194], [3.003, 2.447, 15.834], [1.845, 1.586, 6.525], [7.827, 8.785, 12.267], [5.596, 4.886, 7.569], [4.263, 3.277, 11.759], [6.519, 9.921, 9.524], [3.397, 1.702, 6.116], [9.639, 0.086, 11.899], [3.217, 5.222, 8.309], [0.969, 8.95, 8.183], [6.674, 5.241, 5.308], [6.512, 7.702, 23.265], [2.148, 5.916, 16.343], [10.468, 5.963, 23.639], [9.681, 7.234, 17.723], [7.981, 9.642, 18.03], [9.383, 2.431, 20.037], [2.41, 9.459, 23.686], [5.215, 9.45, 23.635], [2.728, 4.204, 21.862], [0.009, 4.215, 21.675], [7.514, 5.839, 16.075], [6.669, 2.509, 19.851], [2.411, 5.953, 23.68], [7.984, 0.705, 21.874], [6.51, 0.702, 23.262], [7.656, 9.455, 23.692], [0.245, 4.139, 19.512], [0.015, 0.706, 21.678], [6.648, 9.578, 19.676], [10.46, 2.466, 23.629], [2.734, 0.704, 21.87], [3.975, 4.258, 18.081], [5.265, 7.696, 21.677], [7.987, 7.709, 21.881], [2.952, 9.507, 18.158], [6.703, 4.051, 17.856], [7.923, 3.12, 15.54], [5.258, 4.201, 21.669], [2.404, 2.458, 23.681], [4.195, 0.79, 18.046], [5.504, 0.747, 19.572], [9.39, 9.326, 19.809], [2.857, 2.39, 18.23], [0.017, 7.72, 21.686], [10.348, 5.333, 15.436], [7.981, 4.21, 21.869], [3.849, 5.953, 22.152], [7.652, 2.455, 23.68], [9.099, 5.959, 22.165], [1.261, 4.207, 23.258], [2.974, 6.068, 18.257], [5.264, 0.698, 21.674], [1.396, 5.862, 19.515], [5.214, 5.946, 23.631], [5.608, 7.76, 19.588], [1.422, 9.438, 19.752], [0.242, 7.738, 19.54], [8.082, 5.938, 18.293], [5.209, 2.454, 23.628], [4.167, 9.48, 19.98], [4.22, 7.668, 18.107], [1.266, 7.709, 23.268], [1.261, 0.708, 23.263], [4.126, 5.944, 20.043], [3.85, 9.454, 22.157], [7.656, 5.952, 23.69], [9.094, 2.459, 22.155], [3.195, 9.612, 16.234], [10.466, 9.467, 23.649], [3.845, 2.455, 22.151], [4.09, 2.475, 19.985], [6.623, 5.842, 19.719], [9.38, 0.785, 18.043], [8.12, 2.419, 18.434], [7.652, 9.403, 16.145], [6.506, 4.203, 23.257], [0.304, 0.64, 19.52], [9.103, 9.459, 22.169], [2.735, 7.707, 21.874], [5.388, 4.2, 19.591], [1.631, 0.698, 17.901], [9.256, 4.153, 18.121], [2.551, 4.326, 14.283], [7.138, 7.716, 18.203], [9.343, 3.919, 14.637], [6.636, 4.297, 16.031], [1.602, 7.829, 17.872], [5.091, 3.945, 15.182], [1.344, 7.504, 12.401], [8.227, 7.738, 14.494], [1.349, 0.291, 15.315], [0.195, 2.854, 15.07], [1.417, 2.448, 19.742], [8.869, 4.159, 12.883], [0.564, 7.028, 16.397], [1.441, 4.172, 15.768], [5.652, 9.387, 13.499], [1.396, 3.791, 17.629], [6.827, 0.88, 17.883], [5.404, 10.403, 15.579], [9.362, 6.01, 19.997], [0.254, 8.169, 15.167]]}, "structure_after_r2SCAN": {"cell_angstrom": [10.5, 10.5, 29.0], "elements": "O Si O O O O O O Si Si O O O Si O O O Si O O Si O O O Si Si O Si Si Si Si O O O O O O Si Si O Si O Si O O O O O Si Si O O O Si O O O Si O O Si O Si O O Si Si O O O O O Hf O O O Hf O O O O O O O O O Hf O Hf O O O O O O O Hf O O O O O Hf O Hf O O O Hf O Hf Hf Hf O O O Hf O Hf Hf O O O Hf Hf O Hf O Hf O O Hf O O O Hf O Hf Hf Hf O Hf O O O O Ti Ti O O Sr Sr Sr O O O Ti Ti O O O Sr O O", "tags": "11000011000111110101000110110001100010001001010111000100100101010110100021211122221122221212212211122111121222221212111121122122212211111212211111111111111111111111", "positions_angstrom": [[0.55, 4.528, 11.817], [0.71, 1.229, 9.318], [7.84, 9.416, 5.776], [8.157, 5.403, 7.566], [1.144, 0.239, 6.023], [3.814, 4.537, 5.764], [8.061, 9.504, 9.829], [6.588, 0.956, 9.894], [5.002, 1.686, 6.298], [2.759, 5.348, 6.726], [5.724, 2.92, 5.553], [4.132, 2.187, 12.935], [5.674, 9.037, 10.552], [3.583, 2.842, 14.334], [6.005, 6.966, 12.273], [3.422, 6.783, 11.603], [7.448, 3.324, 9.074], [9.5, 5.064, 11.653], [1.737, 1.59, 8.145], [1.471, 9.768, 12.896], [8.158, 5.497, 5.938], [0.932, 2.723, 5.825], [3.029, 6.828, 6.145], [9.118, 4.924, 10.062], [8.904, 9.319, 11.196], [9.995, 9.21, 8.829], [10.127, 8.547, 10.368], [1.185, 3.106, 11.404], [6.322, 9.556, 6.342], [4.019, 7.942, 6.76], [8.679, 4.283, 8.616], [5.36, 5.706, 10.072], [9.488, 6.538, 12.227], [1.177, 5.092, 6.625], [6.14, 9.698, 7.96], [0.122, 8.522, 5.78], [1.001, 1.879, 12.481], [4.744, 5.787, 8.622], [5.435, 4.437, 6.007], [9.903, 0.354, 8.878], [4.804, 6.064, 11.583], [5.652, 0.36, 5.682], [0.051, 3.935, 6.403], [4.804, 4.586, 12.294], [9.838, 3.474, 7.798], [5.116, 2.89, 10.338], [8.956, 8.503, 7.816], [1.462, 0.317, 10.442], [0.824, 0.334, 11.942], [6.154, 2.348, 9.227], [4.578, 7.365, 8.197], [5.369, 8.294, 5.928], [9.338, 4.465, 5.449], [6.092, 8.606, 12.072], [8.583, 6.984, 5.538], [2.973, 9.179, 6.67], [0.341, 2.598, 10.104], [1.333, 9.26, 6.627], [5.412, 1.902, 7.844], [2.73, 3.346, 11.054], [9.041, 8.372, 6.194], [2.916, 1.935, 15.534], [1.845, 1.586, 6.525], [7.784, 8.788, 12.229], [5.596, 4.886, 7.569], [4.231, 3.22, 11.632], [6.53, 9.91, 9.501], [3.397, 1.702, 6.116], [9.677, 0.057, 11.895], [3.217, 5.222, 8.309], [0.969, 8.95, 8.183], [6.674, 5.241, 5.308], [6.43, 7.242, 22.856], [2.058, 5.582, 15.961], [10.386, 5.503, 23.23], [9.562, 6.874, 17.348], [7.9, 9.154, 17.614], [9.288, 1.971, 19.602], [2.328, 8.999, 23.277], [5.132, 8.99, 23.226], [2.646, 3.744, 21.453], [-0.073, 3.755, 21.266], [7.664, 5.129, 15.463], [6.594, 2.06, 19.408], [2.328, 5.493, 23.271], [7.902, 0.245, 21.465], [6.428, 0.242, 22.853], [7.574, 8.995, 23.283], [0.166, 3.693, 19.11], [-0.067, 0.246, 21.27], [6.551, 9.08, 19.226], [10.378, 2.006, 23.22], [2.652, 0.244, 21.462], [3.911, 3.806, 17.701], [5.183, 7.236, 21.268], [7.905, 7.249, 21.472], [2.855, 9.054, 17.796], [6.645, 3.717, 17.518], [7.68, 2.528, 15.283], [5.176, 3.741, 21.26], [2.322, 1.998, 23.272], [4.119, 0.345, 17.665], [5.44, 0.286, 19.17], [9.288, 8.887, 19.438], [2.786, 1.955, 17.852], [-0.065, 7.26, 21.277], [10.26, 5.101, 15.135], [7.899, 3.75, 21.46], [3.766, 5.493, 21.743], [7.569, 1.995, 23.271], [9.017, 5.499, 21.756], [1.178, 3.747, 22.85], [2.857, 5.592, 17.874], [5.181, 0.238, 21.265], [1.293, 5.431, 19.156], [5.131, 5.486, 23.222], [5.502, 7.278, 19.165], [1.318, 9.011, 19.402], [0.154, 7.317, 19.165], [8.02, 5.487, 17.963], [5.127, 1.994, 23.219], [4.09, 9.021, 19.588], [4.106, 7.192, 17.705], [1.184, 7.249, 22.86], [1.179, 0.248, 22.854], [4.042, 5.492, 19.639], [3.768, 8.994, 21.748], [7.574, 5.492, 23.281], [9.012, 1.999, 21.746], [3.031, 9.164, 15.895], [10.384, 9.007, 23.241], [3.763, 1.995, 21.742], [4.018, 2.022, 19.588], [6.561, 5.407, 19.388], [9.307, 0.312, 17.609], [8.042, 1.957, 17.978], [7.552, 8.968, 15.756], [6.424, 3.743, 22.848], [0.2, 0.204, 19.131], [9.021, 8.999, 21.76], [2.653, 7.247, 21.465], [5.315, 3.757, 19.202], [1.55, 0.271, 17.568], [9.195, 3.708, 17.685], [2.373, 3.872, 14.006], [6.989, 7.191, 17.716], [9.038, 3.733, 14.546], [6.481, 3.786, 15.695], [1.506, 7.409, 17.552], [4.86, 3.604, 14.983], [1.35, 7.419, 12.279], [8.136, 7.266, 14.161], [1.124, -0.055, 15.128], [-0.087, 2.625, 14.922], [1.33, 2.021, 19.356], [8.714, 4.086, 12.791], [0.496, 6.726, 16.035], [1.24, 3.871, 15.442], [5.422, 9.394, 13.227], [1.364, 3.458, 17.299], [6.75, 0.415, 17.488], [5.256, 10.1, 15.355], [9.268, 5.554, 19.594], [0.201, 7.914, 14.841]]}, "run_times": ["melt and quench of 2 cells with the learned potential PET-MAD, 64 runs (164 atoms): 2,207 to 5,026 s each on 4 vCPUs (AMD EPYC, Intel Xeon).", "r²SCAN relaxation, 128 runs (164 atoms): 118 to 1,129 s each on 16 vCPUs (AMD EPYC, Intel Xeon).", "HSE06 single point, 4 runs (164 atoms): 443 to 894 s each on 16 vCPUs (AMD EPYC, Intel Xeon)."]}